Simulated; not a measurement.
{"formula": "Ba2LaAl2P4", "space_group": "C2/m", "property": "plasma frequency and Fermi velocity", "method": {"name": "r²SCAN+rVV10", "program": "The DFT code and BoltzTraP2 26.3.1", "known_error": "In our tests on 28 metals, its plasma frequencies missed the measured ones by 13% in the median and were mostly too high, most of all in the magnets Fe and FeSn, at 1.7 and 2.6 times the measured."}, "notes": ["BoltzTraP2 interpolated the bands from 262 irreducible k-points. The sums over the Fermi surface are at 300 K, without spin–orbit coupling. The plasma frequency is Drude's, unscreened. All electrons are taken to have one mean free path λ, which isn't calculated. Correlations that make electrons heavier are left out."], "values": {"plasma_frequency_eV": 2.35, "rms_fermi_velocity_1e5_m_per_s": 3.68, "resistivity_times_mean_free_path_1e-16_ohm_m2": 39.7, "lowest_plasma_frequency_eV": 1.34, "highest_plasma_frequency_eV": 3.44, "resistivity_times_mean_free_path_along_best_axis_1e-16_ohm_m2": 20.8, "resistivity_times_mean_free_path_along_worst_axis_1e-16_ohm_m2": 90.1}, "structure": {"cell": {"a": 15.54, "b": 4.15, "c": 7.604, "beta": 110.48}, "sites": [["Ba", "4i", 0.1283, 0, 0.5495], ["La", "2a", 0, 0, 0], ["Al", "4i", 0.3237, 0, 0.0168], ["P", "4i", 0.2109, 0, 0.1724], ["P", "4i", 0.4701, 0, 0.2496]], "relaxed_in": "r²SCAN+rVV10", "starting_structure": "a calculated one from the Alexandria database"}, "ground_state": {"method": "r²SCAN+rVV10", "program": "dft", "energy_above_hull_meV_per_atom": 73, "magnetic_order": "none"}, "notes_on_the_results": {"notes": ["The plasma frequency is 3.44 eV along b, 1.70 at 23° from the normal to the ab plane and 1.34 at 2° from [10−1], with a root mean square of 2.35. On their own k-mesh, these sums have 0.40 states per eV and atom at the Fermi level.", "The resistivity times λ is 20.8 × 10⁻¹⁶ Ω m² along b, 61.2 at 17° from the normal to the ab plane and 90.1 at 17° from a, with a harmonic mean of 39.7."]}, "run_times": {"this_property": ["r²SCAN+rVV10 single point with band energies, 3 runs (9 atoms, 200 k-points): from 9 s (bands at 262 k-points) to 13 s (bands at 320 k-points) on 16 vCPUs (AMD EPYC), summing to 33 s.", "BoltzTraP2, band interpolation and Boltzmann transport, 2 runs (9 atoms, 4 bands): 2 s (262 irreducible k-points) and 3 s (112 irreducible k-points) on 4 vCPUs (AMD EPYC).", "Together these used 9.1 vCPU-minutes."]}}